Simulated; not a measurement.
{"formula": "YAm3Ti4O12", "space_group": "P1", "property": "relaxed structure and formation energy", "method": {"name": "r²SCAN+U (U = 1.4 eV on Ti)", "program": "dft", "known_error": "On oxides and halides with a U in our tests, it missed measured formation enthalpies by 0.03 eV per atom and volumes by 1% on average."}, "notes": ["DFT took every step of the relaxation. No distortion of lower symmetry was looked for, except any that an order of spins or orbitals brings, so the crystal may be unstable against one.", "The values with spin–orbit coupling rest on a further run, with no atom moved and the spins started along c. All the others leave it out. With Pa to Cm we haven't tested the coupling's effect on the formation energy against measurement, and it can differ much between functionals and between programs.", "The hull is built from a list of measured and predicted phases of these elements, in the same method. Most of those were relaxed by a learned potential and then loosely by DFT, which in a few left the potential's cell as it was.", "The energies of the metals with a U, and of O₂, F₂ and Cl₂, each have a shift that is fitted to measured formation enthalpies.", "The density takes Am's mass number as 243.", "A label such as Am1 counts that element's sites, in the structure's order.", "Nearly all the compounds of Am from which the hull is built are copies of like elements' compounds, so a missing competing phase is likelier than usual.", "A partly filled 5f shell has several states in r²SCAN, and a calculation can end in one that is up to 0.1 eV per atom above the lowest, with another gap and another ranking of the magnetic orders. An order of the 5f electrons can distort a crystal far more here than it really does: in our tests it strained a cubic one by 3.5%. In our tests against measurement, r²SCAN bound trivalent americium too weakly, by about 0.8 eV for each Am atom, and tetravalent by 0.4. So it can make americium divalent where it really isn't.", "The moments on americium are the spins alone, without the orbital moment. In trivalent americium, the usual kind, the orbital moment cancels the spin, so americium may really have no moment.", "Americium has no stable isotope, so this crystal is radioactive.", "r²SCAN+U can choose the wrong magnetic order, or give one to a crystal that really has none."], "caution": "Some of these results are doubtful; see the notes after them.", "structure": {"cell": {"a": 5.497, "b": 5.563, "c": 7.778, "alpha": 90.19, "beta": 90, "gamma": 90.02}, "sites": [["Y", "1a", 0, 0, 0], ["Am", "1a", 0.021, 0.8913, 0.4979], ["Am", "1a", 0.4944, 0.3818, 0.4974], ["Am", "1a", 0.5203, 0.4923, 0.9961], ["Ti", "1a", 0.0107, 0.4421, 0.2477], ["Ti", "1a", 0.0117, 0.4419, 0.7476], ["Ti", "1a", 0.5095, 0.9376, 0.2459], ["Ti", "1a", 0.5103, 0.9378, 0.7483], ["O", "1a", 0.0868, 0.4083, 0.9966], ["O", "1a", 0.2108, 0.1497, 0.2808], ["O", "1a", 0.2204, 0.1537, 0.711], ["O", "1a", 0.2974, 0.6435, 0.2878], ["O", "1a", 0.2973, 0.6489, 0.7073], ["O", "1a", 0.4051, 0.9283, 0.9935], ["O", "1a", 0.5829, 0.9404, 0.5018], ["O", "1a", 0.7308, 0.2235, 0.1982], ["O", "1a", 0.7325, 0.2178, 0.7965], ["O", "1a", 0.8103, 0.7351, 0.8031], ["O", "1a", 0.8163, 0.7361, 0.1932], ["O", "1a", 0.9298, 0.4512, 0.4983]], "relaxed_in": "r²SCAN+U (U = 1.4 eV on Ti)", "before_relaxation": {"source": "a guess, made by putting other elements into another crystal's structure, with its cell estimated from like compounds, by learned potentials and a fit to DFT's volumes", "space_group": "Pm", "cell": {"a": 5.493, "b": 7.837, "c": 5.62, "beta": 90.18}, "sites": [["Y", "1a", 0, 0, 0], ["Am", "1a", 0.4824, 0, 0.5153], ["Am", "1b", 0.5014, 0.5, 0.6026], ["Am", "1b", 0.9804, 0.5, 0.096], ["Ti", "2c", 0.4911, 0.2493, 0.0593], ["Ti", "2c", 0.9879, 0.2498, 0.5554], ["O", "1a", 0.5873, 0, 0.07], ["O", "1a", 0.9209, 0, 0.5878], ["O", "1b", 0.0594, 0.5, 0.5434], ["O", "1b", 0.4249, 0.5, 0.0498], ["O", "2c", 0.1911, 0.1988, 0.2606], ["O", "2c", 0.2697, 0.207, 0.7793], ["O", "2c", 0.6988, 0.2845, 0.3466], ["O", "2c", 0.7774, 0.2813, 0.8446]]}}, "values": {"formation_energy_eV_per_atom": -3.396, "energy_above_hull_meV_per_atom": 16, "band_gap_eV": 0.0, "states_at_fermi_level_per_eV_per_atom": 0.07, "unenhanced_sommerfeld_coefficient_mJ_per_K2_per_mol_of_atoms": 0.15, "density_g_per_cm3": 8.39, "volume_Å3_per_atom": 11.89, "magnetic_order": "ferrimagnetic", "kind_of_order_is_decided_in_this_method": false, "formation_energy_with_spin_orbit_eV_per_atom": -3.392, "band_gap_with_spin_orbit_eV": 0.0, "states_at_fermi_level_with_spin_orbit_per_eV_per_atom": 0.46, "dimensions_of_bonding": 3, "is_polar": true, "nearest_neighbours_Å": {"Ti–O": 1.96, "Y–O": 2.26, "Am–O": 2.42}, "neighbours": {"Y": "8 O at 2.26 to 2.70 Å [2 more O at 3.29 to 3.33 Å]", "Am1": "10 O at 2.42 to 3.16 Å and 2 Ti at 3.16 and 3.17 Å [2 more O at 3.34 to 3.38 Å]", "Am2 and Am3": "8 O at 2.42 to 2.82 Å [2 more O at 3.13 to 3.20 Å]", "Ti1, Ti2 and Ti4": "6 O at 1.96 to 2.04 Å [TiO₆ octahedron, angles 84 to 94°]", "Ti3": "6 O at 2.03 to 2.07 Å [TiO₆ octahedron, angles 84 to 94°]", "O1 and O6": "2 Ti at 1.99 to 2.05 Å (147 to 154° apart), 1 Y at 2.26 to 2.32 Å and 1 Am at 2.43 to 2.51 Å", "O2 and O3": "2 Ti at 1.98 to 2.04 Å (155 to 156° apart), 2 Am at 2.45 to 2.63 Å and 1 Y at 2.61 to 2.70 Å", "O4 and O5": "2 Ti at 1.96 to 2.04 Å (154 to 155° apart) and 3 Am at 2.44 to 2.71 Å", "O7": "2 Ti at 1.96 and 2.03 Å (157° apart) and 2 Am at 2.42 and 2.50 Å", "O8 and O9": "2 Ti at 2.00 to 2.04 Å (154 to 155° apart), 2 Am (1 at 2.46 to 2.47 and 1 at 2.80 to 2.82 Å) and 1 Y at 2.47 to 2.48 Å", "O10 and O11": "2 Ti at 2.00 to 2.07 Å (147 to 148° apart), 1 Y at 2.33 to 2.36 Å and 2 Am at 2.57 to 2.78 Å", "O12": "2 Ti at 1.99 and 2.00 Å (154° apart) and 4 Am (2 at 2.42 to 2.50 and 2 at 3.13 to 3.16 Å)"}, "shortest_distances_of_other_pairs_Å": {"Y–Ti": 3.12, "Am–Ti": 3.14, "Am–Am": 3.77, "Y–Am": 3.8, "Ti–Ti": 3.87}, "lowest_mixture_of_other_formulas": [{"formula": "AmTiO3", "space_group": "Pnma", "share_of_atoms": 0.75, "formation_energy_eV_per_atom": -3.351, "structure_is_by_analogy": true}, {"formula": "YTiO3", "space_group": "Pnma", "share_of_atoms": 0.25, "formation_energy_eV_per_atom": -3.595, "structure_is_from": "the Materials Project"}], "energy_above_that_mixture_meV_per_atom": 16}, "notes_on_the_results": {"notes": ["The states at the Fermi level are averaged over about 0.1 eV. Its bands overlap so little that this average may be what gives it most of them, so they and the Sommerfeld coefficient are only rough.", "The crystal's relaxation began in space group Pm with 20 atoms in the primitive cell, and didn't keep that symmetry.", "Through its 8 O, Y shares faces with 2 Ti, edges with 4 Am and 4 Ti, and corners with 6 Am and 2 Ti. Through its 10 O, Am1 shares faces with 1 Am and 4 Ti, edges with 2 Y, 2 Am and 4 Ti, and corners with 9 Am. Through its 8 O, Am2 shares faces with 1 Am and 2 Ti, edges with 4 Am and 4 Ti, and corners with 4 Y, 1 Am and 2 Ti. Through its 8 O, Am3 shares faces with 2 Ti, edges with 2 Y, 2 Am and 4 Ti, and corners with 2 Y, 4 Am and 2 Ti. Through their 6 O, Ti1 and Ti2 each share faces with 1 Y and 1 Am, edges with 5 Am, and corners with 1 Y and 6 Ti (Ti–O–Ti 147 to 156°). Through their 6 O, Ti3 and Ti4 each share faces with 3 Am, edges with 2 Y and 1 Am, and corners with 2 Am and 6 Ti (Ti–O–Ti 147 to 157°).", "The formation energy is relative to hcp Y (ferromagnetic in r²SCAN, unlike the real metal; the moments lower that metal by about 40 meV per Y atom), distorted double hcp Am (antiferromagnetic in r²SCAN, unlike the real metal), Ti's fitted energy and O₂'s fitted energy.", "Another structure of this formula, one built by analogy with a form of Ca₃YTi₄O₁₂, in space group Pm, is level with the crystal, and has nearly the same volume.", "The magnetic order is undecided, since the lowest states are too close to rank with confidence.", "Occupations of the d shells' natural orbitals, out of 1 for each spin, with U = 1.4 eV on Ti: Ti4, majority 0.48, 0.27, 0.25, 0.16, 0.14 and minority 0.26, 0.24, 0.17, 0.15, 0.14; Ti3, majority 0.87, 0.23 × 2, 0.14, 0.12 and minority 0.22, 0.21, 0.12, 0.11, 0.10; Ti2, majority 0.28, 0.26, 0.25, 0.24, 0.15 and minority 0.27, 0.26, 0.25, 0.15 × 2; Ti1, majority 0.30, 0.27, 0.26, 0.17, 0.15 and minority 0.27 × 2, 0.21, 0.19, 0.14.", "The electrons with a U may settle in several states, and this is the lowest that a search found in this cell. The orbitals with a U have less symmetry than the starting structure, and the atoms were free to follow.", "Any gap is under 0.05 eV, as the valence and conduction bands touch or nearly do. They are at most 0.02 eV apart. r²SCAN puts the filled 5f levels of americium too high and the empty ones too low, which can close a gap, and then makes its magnetic order unreliable.", "With spin–orbit coupling it has no gap, as the valence and conduction bands, of both spins together, overlap by at least 0.07 eV.", "The crystal comes out as a metal with its U, which suits insulators: a U favours moments, and an order of charges or orbitals that would open a gap can be missed."]}, "run_times": {"relaxation_and_ground_state": ["r²SCAN+U single point, 4 runs (20 atoms, spin-polarised): from 69 s (24 k-points, light settings) to 4.1 min (36 k-points) on 4 vCPUs (Intel Xeon), summing to 10 min.", "r²SCAN+U single point, 99 runs (spin-polarised): from 20 s (20 atoms, 72 k-points, light settings) to 13 min (40 atoms, 48 k-points, light settings) on 16 vCPUs, summing to 4.8 h.", "r²SCAN+U single point (40 atoms, 48 k-points, spin-polarised, light settings): 12 min on 32 vCPUs (Intel Xeon).", "r²SCAN+U search for the lowest filling of the orbitals, 3 runs (20 atoms, 12 k-points, spin-polarised, light settings): 57 s to 18 min each on 4 vCPUs (Intel Xeon), summing to 25 min.", "r²SCAN+U relaxation, 7 runs (spin-polarised): from 5.8 min (20 atoms, 150 k-points, 7 steps) to 1.8 h (40 atoms, 84 k-points, 14 steps) on 16 vCPUs, summing to 3.3 h.", "r²SCAN+U relaxation (40 atoms, 210 k-points, spin-polarised, 2 steps): 15 min on 32 vCPUs (Intel Xeon).", "r²SCAN+U single point with band energies, 3 runs (20 atoms, 378 k-points, spin-polarised): from 5.0 min (bands at 7 k-points) to 11 min (bands at 30 k-points) on 16 vCPUs, summing to 24 min.", "r²SCAN+U single point with density of states (20 atoms, 72 k-points, 576-point k-mesh for the density of states, spin-polarised): 88 s on 16 vCPUs (AMD EPYC).", "r²SCAN+U+SOC single point with density of states (20 atoms, 72 k-points, 576-point k-mesh for the density of states): 14 min on 16 vCPUs (AMD EPYC).", "r²SCAN+U+SOC single point with band energies (20 atoms, 72 k-points, bands at 18 k-points): 22 min on 16 vCPUs (Intel Xeon).", "Together these used 163 vCPU-hours."]}}